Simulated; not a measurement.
{"formula": "KH3Se2O6", "space_group": "Pbcn", "property": "the band gap in the modified Becke–Johnson potential, a semilocal stand-in for a hybrid", "method": {"name": "the mBJ potential, starting from the crystal as relaxed in r²SCAN+rVV10", "program": "VASP 6.6.1", "run_in": "mBJ", "in_general": "Tran and Blaha's potential (2009) is made for gaps. It is self-consistent on the ground state's structure and magnetic order, without spin–orbit coupling. In our tests against measured gaps, it erred by 0.2 eV without bias for 29 common s–p semiconductors, where r²SCAN was 0.55 too low. mBJ averaged 0.7 too low for wide-gap insulators, 0.4 for empty d shells and 1.3 for copper(I). Open d shells can be far off. VASP gives the potential and its levels, and our own scripts find the band edges.", "caveats": ["The authors of mBJ fitted its two parameters to the measured band gaps of 23 solids, and this crystal may have been among them.", "In the real crystal, the H of each of the shortest hydrogen bonds lies in one of two places at random. Here it lies midway between them."]}, "structure": {"cell": {"a": 15.927, "b": 6.075, "c": 6.246}, "sites": [["K", "4c", 0, 0.1815, 0.25], ["H", "4c", 0, 0.62, 0.25], ["H", "8d", 0.1751, 0.0649, 0.5356], ["Se", "8d", 0.1505, 0.3208, 0.7971], ["O", "8d", 0.0638, 0.3894, 0.6443], ["O", "8d", 0.1124, 0.1091, 0.9359], ["O", "8d", 0.2103, 0.1889, 0.5973]], "relaxed_in": "r²SCAN+rVV10", "starting_structure": "a calculated one from the Materials Project"}, "values": {"band_gap_in_mBJ_in_eV": 5.93, "excess_of_the_least_direct_gap_over_the_band_gap_in_mBJ_in_eV": 0}, "notes_on_the_results": {"notes": ["Band gap in mBJ, by VASP, on the structure that r²SCAN+rVV10 gave: 5.93 eV, direct, at Γ.", "The potential's strength c, which follows from the cell's mean of |∇ρ|/ρ, is 1.45. Becke and Johnson's own potential has c = 1.", "Band gap in r²SCAN+rVV10 itself, by our DFT code in the ground state: 5.02 eV, direct, at Γ."]}, "run_times": {"this_calculation": ["VASP, mBJ ground state and band-edge search, with its SCF unconverged (48 atoms, 18 k-points): 56 min on 16 vCPUs (AMD EPYC).", "VASP, mBJ ground state and band-edge search (48 atoms, 18 k-points): 11 min on 16 vCPUs (Intel Xeon).", "Together these used 18 vCPU-hours."]}}